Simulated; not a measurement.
{"formula": "ThRhAl", "space_group": "P-62m", "property": "core-level shift in X-ray photoemission", "of": {"line": "Rh 3d", "reference": "rhodium, in space group 225"}, "method": {"name": "r²SCAN without spin–orbit coupling, with a core electron lifted to the Fermi level on one atom in a supercell of 81 atoms, and the valence electrons relaxed (ΔSCF). Our own script subtracts the reference crystal's result", "program": "VASP 6.6.1", "known_error": "In our tests on 43 lines of metals it missed the measured shifts by 0.3 eV on average, and Pd's and Pt's in intermetallics were about 0.6 too high."}, "notes": ["The sites of Rh are numbered as the structure lists them, and a value without a site is the mean over its atoms.", "A positive shift is a higher binding energy than the reference's. The initial-state part is from the level's depth in the ground state, and the screening part is positive where the hole is screened less well than in the reference. Satellites, vibrations and surfaces are left out.", "The level's depth is from the crystal's own cell, and the screening part from two runs of the supercell with the same settings, with the hole and without. There the hole's atom is a species of its own, and the others may have softer PAW files.", "The reference was calculated at its measured structure."], "values": {"binding_energy_from_the_fermi_level_eV": 307.18, "binding_energy_shift_eV": -0.02, "initial_state_part_eV": -0.43, "screening_part_eV": 0.41, "binding_energy_from_the_fermi_level_by_site_eV": {"Rh1": 307.19, "Rh2": 307.17}, "binding_energy_shift_by_site_eV": {"Rh1": -0.01, "Rh2": -0.03}, "initial_state_part_by_site_eV": {"Rh1": -0.43, "Rh2": -0.44}, "screening_part_by_site_eV": {"Rh1": 0.43, "Rh2": 0.4}, "counted_from": "the Fermi level", "reference_counted_from": "the Fermi level"}, "structure": {"cell": {"a": 7.157, "c": 4.163}, "sites": [["Th", "3f", 0.4204, 0, 0], ["Rh", "1a", 0, 0, 0], ["Rh", "2d", "1/3", "2/3", 0.5], ["Al", "3g", 0.7732, 0, 0.5]], "relaxed_in": "r²SCAN", "starting_structure": "a calculated one from the Materials Project"}, "ground_state": {"method": "r²SCAN", "program": "our DFT code", "energy_above_hull_meV_per_atom": 0, "magnetic_order": "none"}, "run_times": {"this_property": ["VASP, r²SCAN ground state with its core levels, 2 runs: 19 s (1 atom, 25×25×25 k-mesh) and 2.4 min (9 atoms, 588 k-points) on 16 vCPUs (AMD EPYC).", "VASP, r²SCAN ΔSCF core-level binding energy from a ground state and a core-hole run, 3 runs: from 7.0 min (27 atoms, 4×4×4 k-mesh) to 43 min (81 atoms, 3×3×3 k-mesh) on 16 vCPUs (AMD EPYC), summing to 82 min.", "Together these used 22 vCPU-hours.", "Its runs, timed or not, include those on its reference."]}}